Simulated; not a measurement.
{"formula": "Ho2O2S", "space_group": "P-3m1", "property": "surface energy and band edges", "of": {"face": "(0 1 -1 1)", "termination": "O, with Ho at 0.72 Å beneath it as cut"}, "method": {"name": "r²SCAN on a slab, with HSE06 for the band edges that are marked so", "program": "our DFT code", "known_error": "In our tests on ten faces, ionisation energies were on average 0.4 eV off in HSE06 and 0.8 in r²SCAN, and up to 1.1 and 1.7 too low (MgO), and seven faces' affinities 0.3 and 0.4 eV off on average, and up to 0.9 and 1.2; the surface energy is untested."}, "notes": ["The band edges are the crystal's own, and leave out the face's states in the gap.", "The cut breaks 7.3 Ho–O (2.25 Å) and 7.3 Ho–S (2.86 Å) bonds per nm², for the two new faces together.", "The band edges leave out the 4f levels of Ho, which may really lie in the gap and set the ionisation energy or the affinity.", "The slab is bare and stoichiometric. A learned potential (PET-OMat) chose its cut and starting positions, from which r²SCAN relaxed it, with its middle held. A reconstruction may have been missed.", "The remaining notes are on the crystal's structure and ground state.", "Ho is calculated as trivalent, with its 4f electrons held in the core, so their moment and levels are left out. Its PAW file is pslibrary's, regenerated with an added f projector that was set by agreement with VASP.", "The gap in r²SCAN is usually too narrow, but the 4f levels that are left out, above all Pr's and Tb's, can really lie inside a wide gap, and make the real one narrower still."], "caution": "The crystal's structure or ground state is in some doubt; see the notes after the results.", "structure": {"cell": {"a": 3.761, "c": 6.551}, "sites": [["Ho", "2d", "1/3", "2/3", 0.2834], ["O", "2d", "1/3", "2/3", 0.6289], ["S", "1a", 0, 0, 0]], "relaxed_in": "r²SCAN", "starting_structure": "a calculated one from the Materials Project", "slab": {"atoms": 35, "thickness_A": 20.4, "surface_cell": {"a": 3.76, "b": 7.55, "gamma": 104.4}}}, "values": {"surface_energy_J_per_m2": 0.85, "ionisation_energy_eV": 5.69, "electron_affinity_eV": 2.28, "ionisation_energy_hse06_eV": 6.06, "electron_affinity_hse06_eV": 1.95, "gap_at_face_eV": 3.17, "filled_surface_states_above_valence_top_eV": 0.24, "tensile_surface_stress_averaged_over_directions_N_per_m": 1.9, "outer_atoms_move_out_from_slab_middle_A": {"O": -0.14}}, "ground_state": {"method": "r²SCAN", "program": "our DFT code", "energy_above_hull_meV_per_atom": 0, "magnetic_order_without_4f_moments": "none"}, "notes_on_the_results": {"notes": ["The remaining notes are on the crystal's structure and ground state.", "Learned potentials relaxed some other structures of this formula and put them higher, and DFT didn't calculate them, so one may still be lower."]}, "run_times": {"this_property": ["The learned potential PET-OMat, first guess at the structure, which DFT may not use (5 atoms): 8 s on 4 vCPUs (AMD EPYC).", "The learned potential PET-OMat, screening and relaxations of candidate slabs, 3 runs (at most 128 atoms): from 16 s (1 face) to 3.4 min (12 faces) on 16 vCPUs (AMD EPYC), summing to 4.4 min.", "Our DFT code, r²SCAN relaxation in a fixed cell, 4 runs (cell with vacuum): from 15 s (25 atoms, 15 k-points, 5 steps) to 32 s (70 atoms, 9 k-points, 4 steps) on 16 vCPUs (AMD EPYC), summing to 98 s.", "Our DFT code, r²SCAN relaxation in a fixed cell, 2 runs (25 k-points, cell with vacuum): 8 s (10 atoms, 3 steps) and 12 s (15 atoms, 2 steps) on 4 vCPUs (AMD EPYC).", "Our DFT code, r²SCAN single point, 8 runs: from 5 s (5 atoms, 144 k-points) to 35 s (25 atoms, 18 k-points, cell with vacuum) on 4 vCPUs (AMD EPYC), summing to 1.7 min.", "Our DFT code, r²SCAN single point, 4 runs (cell with vacuum): from 14 s (50 atoms, 4 k-points) to 25 s (70 atoms, 9 k-points) on 16 vCPUs (AMD EPYC), summing to 78 s.", "Our DFT code, r²SCAN single point with band energies, 2 runs (cell with vacuum): 43 s (35 atoms, 18 k-points, bands at 32 k-points) and 58 s (70 atoms, 9 k-points, bands at 20 k-points) on 16 vCPUs (AMD EPYC).", "Our DFT code, r²SCAN single point with band energies, 3 runs: from 5 s (5 atoms, 75 k-points, bands at 1 k-point) to 15 s (15 atoms, 36 k-points, bands at 16 k-points, cell with vacuum) on 4 vCPUs (AMD EPYC), summing to 25 s.", "Our DFT code, HSE06 single point with band energies (5 atoms, 75 k-points, bands at 3 k-points): 19 s on 16 vCPUs (AMD EPYC).", "Our DFT code, HSE06 single point, 3 runs (cell with vacuum): from 17 s (10 atoms, 16 k-points) to 20 min (50 atoms, 4 k-points) on 16 vCPUs (AMD EPYC), summing to 24 min.", "Together these used 9.1 vCPU-hours.", "These runs were for 3 cuts of its faces together."]}}